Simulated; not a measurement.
{"formula": "RbMo6Se7", "space_group": "R-3", "property": "optical response and colour of a metal", "method": {"name": "r²SCAN", "program": "dft", "known_error": "In our tests on 21 metals, its reflectance near 633 nm missed the measured one by 4 percentage points in the median, but by 19 to 28 in copper, TiN and AuAl₂, and in an earlier test by 38 in VN."}, "notes": ["The spectrum is that of independent particles, without local fields or spin–orbit coupling. The free electrons' damping isn't calculated, but taken as 0.1 eV. The transitions between bands are smeared by 0.1 eV, and their lifetimes, which would smooth peaks and dips, are left out.", "A reflectance is a flat surface's at normal incidence, and the colour is that of its mirror reflection in daylight. They and ε are means over polarisations. The film is free-standing and has that mean ε, and the sunlight is AM1.5G. The sphere is far smaller than the wavelength, and a value for a range is a mean over photon energy.", "The lowest plasmon is taken as the first energy at which ε₁ rises through zero with an ε₂ under 2, or under 5 if that zero is sharp. The strongest peak of energy loss can lie far higher. Over 8 eV ε₁ often grazes zero, so the plasmon can be many eV wide, and another zero could have counted. Its energy hasn't been tested against measurement."], "structure": {"cell": {"a": 9.706, "c": 24.736}, "sites": [["Rb", "6c", 0, 0, 0.1318], ["Mo", "18f", 0.0132, 0.1642, 0.5444], ["Mo", "18f", 0.019, 0.1642, 0.3623], ["Se", "6c", 0, 0, 0.2805], ["Se", "18f", 0.0059, 0.3746, 0.2964], ["Se", "18f", 0.011, 0.3712, 0.1194]], "relaxed_in": "r²SCAN", "starting_structure": "a measured one from the Crystallography Open Database"}, "values": {"unscreened_plasma_energy_of_free_electrons_eV": 0.9, "least_unscreened_plasma_energy_over_polarisations_eV": 0.34, "polarisation_of_plasmon_and_onset": "across c", "lowest_plasmon_eV": 16.83, "interband_onset_eV": null, "reflectance_percent": {"450 nm": 38, "550 nm": 38, "633 nm": 38, "650 nm": 37}, "permittivity_at_633_nm": {"ε1": 14, "ε2": 8.2}, "interband_ε2": {"0.5 eV": 11, "0.75 eV": 11, "1 eV": 6.9, "1.25 eV": 4.1, "1.5 eV": 3.7, "2 eV": 8.8, "3 eV": 10, "5 eV": 10}, "colour_CIELAB": {"L*": 68, "a*": -1, "b*": -1, "C*": 1}, "sunlight_absorbed_by_an_opaque_piece_percent": 65, "daylight_through_a_10_nm_film_percent": 38, "width_of_hyperbolic_range_eV": 0.0, "absorption_of_a_small_sphere_in_water_um2_per_um3": {"400 to 700 nm": 7.9, "700 to 1350 nm": 3.0}, "mean_interband_ε2_from_800_to_2500_nm": 7.2}, "ground_state": {"method": "r²SCAN", "program": "dft", "energy_above_hull_meV_per_atom": 9, "magnetic_order": "none"}, "notes_on_the_results": {"notes": ["The free electrons' plasma energy is 0.90 eV (1.1 across c and 0.3 along c). The plasmon is given for light polarised across c, where the crystal conducts best. That polarisation's ε₁ first rises through zero at 0.42 eV, but with an ε₂ of 17 that is too damped to count as a plasmon. The lowest zero that is sharp, or has little loss, is the plasmon at 16.83 eV.", "Up to 8 eV, the mean ε₂ of the transitions between bands has a local peak of 12 at 4.3 eV. For light polarised across c, the ε₂ of the transitions between bands is already over 1 at 0.3 eV, the lowest energy that is looked at, so no onset is given. A clear window, in which it stays under 1 just above the plasmon, is looked for only where the plasmon lies under 5 eV.", "At 633 nm, depending on the polarisation, it reflects 36% across c and 42% along c, a contrast of 6 points.", "Between 0.5 and 5 eV, a small sphere of it in water absorbs with its most prominent peak at 0.96 eV, where its cross-section for each volume is 4.8 μm² per μm³ and ε is 5.2 + 5.0i for the polarisation that absorbs most. By 5 eV that cross-section has risen further, to 48. The sphere's plasmon needs ε₁ near −3.5 and a small ε₂.", "From 4.48 eV to 5.27 eV, ε₁ is negative for one polarisation and positive for another, and that is the widest of several such stretches. But to count as hyperbolic it has to be larger in size than ε₂ in both, and no such range is 0.05 eV wide. Within that stretch it comes nearest at 4.78 eV, where ε is 3.3 + 12i across c and −3.1 + 11i along c.", "The remaining notes are on the crystal's structure and ground state.", "The ground state's Fermi level lies about 0.3 eV below a gap of about 1.0 eV, with 4 holes between them for every 28 atoms."]}, "run_times": {"this_property": ["r²SCAN single point with independent-particle optics (28 atoms, 98 k-points, 452 bands, k·p interpolation between the k-points): 95 s on 16 vCPUs (AMD EPYC)."]}}